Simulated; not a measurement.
{"formula": "Fr2Cu3FeF12", "space_group": "C2/m", "property": "band gap", "method": {"name": "HSE06, without phonons or spin–orbit coupling", "program": "dft", "known_error": "In our tests HSE06 and r²SCAN disagreed on which magnets are half-metals, as on Co₂MnSi and Co₂FeSi, and we have no test of one spin's gap against measurement."}, "notes": ["HSE06 exaggerates a metal's splitting of the spins, and can make a half-metal of one that really has no such gap, or no moments.", "The calculation keeps the crystal's symmetry, so it could miss a gap that needs orbitals or charges to order, or atoms to pair.", "The remaining notes are on the crystal's structure and ground state.", "Nearly all the compounds of Fr from which the hull is built are copies of like elements' compounds, so a missing competing phase is likelier than usual.", "r²SCAN+U can choose the wrong magnetic order, or give one to a crystal that really has none."], "caution": "The crystal's structure or ground state is in some doubt; see the notes after the results.", "structure": {"cell": {"a": 12.362, "b": 7.313, "c": 7.462, "beta": 124.82}, "sites": [["Fr", "4i", 0.3809, 0, 0.6377], ["Cu", "2a", 0, 0, 0], ["Cu", "4e", 0.25, 0.25, 0], ["Fe", "2c", 0, 0, 0.5], ["F", "4i", 0.08, 0, 0.3462], ["F", "4i", 0.3167, 0, 0.0573], ["F", "8j", 0.1226, 0.1925, 0.6892], ["F", "8j", 0.1241, 0.1889, 0.0598]], "relaxed_in": "r²SCAN+U (U = 2.5 eV on Fe)", "starting_structure": "a guess, made by putting other elements into another crystal's structure, with its cell estimated from like compounds, by learned potentials and a fit to DFT's volumes"}, "values": {"band_gap_eV": 0.0, "gap_of_one_spin_eV": 4.02, "sizes_of_the_largest_moments_within_atomic_spheres_μB": {"Fe": 4.07, "Cu": 1.07, "F": 0.13}}, "ground_state": {"method": "r²SCAN+U", "program": "dft", "energy_above_hull_meV_per_atom": 0, "band_gap_eV": 0.0, "band_gap_with_spin_orbit_eV": 0.0, "magnetic_order": "ferrimagnetic"}, "notes_on_the_results": {"notes": ["The bands touch, cross or nearly do, so any gap is under 0.05 eV.", "The band edges aren't followed once the gap has closed, so how far the bands overlap or have crossed is unknown.", "It is a half-metal in HSE06: the minority spin has a gap of 4.02 eV, with the Fermi level about 1.1 eV above the gap's lower edge.", "In r²SCAN+U it is a half-metal too.", "The remaining notes are on the crystal's structure and ground state.", "The crystal's relaxation began in space group R-3m with 18 atoms in the primitive cell, and didn't keep that symmetry.", "The crystal comes out as a metal with its U, which suits insulators: a U favours moments, and an order of charges or orbitals that would open a gap can be missed."]}, "run_times": {"this_property": ["HSE06 single point with band energies, 2 runs (18 atoms, 3×3×3 k-mesh, bands at 7 k-points, spin-polarised): 49 to 79 s each on 32 vCPUs.", "PBEsol+U single point, 2 runs (18 atoms, 2×2×2 k-mesh, spin-polarised): 39 to 46 s each on 4 vCPUs (Intel Xeon).", "PBEsol+U search for the lowest filling of the orbitals (18 atoms, 2×2×2 k-mesh, spin-polarised, light settings): 31 s on 4 vCPUs (Intel Xeon).", "Together these used 76 vCPU-minutes."]}}